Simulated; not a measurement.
{"formula": "La3N2Cl3", "space_group": "Cmcm", "property": "orbital make-up of the electronic states", "method": {"name": "r²SCAN+rVV10, with Löwdin's projections of the states", "program": "our DFT code", "known_error": "In our tests on 61 crystals, our DFT code and VASP agreed within 0.05 eV on a centre and 1 point on a share nine times in ten, but another choice of orbitals often changes a share by 10 to 60% of itself, and typically moves a centre by 0.1 eV, or by 0.3 for an early metal's d and 0.7 for a metal's p."}, "notes": ["Our DFT code projects the states on free atoms' orbitals, made orthogonal by Löwdin's method, and our own script averages over energy, so counts and shares are approximate.", "A shell's centre is the mean energy of the middle 80% of its filled states, over all its element's atoms, and its marks are the means around their 10% and 90% points. Its count includes its share of the bonds, so a formally empty shell has one too.", "What a shell has below the lowest energy that is counted, as in the 2s bands of N, O and F, is left out, so its count can be short.", "Energies are from the valence-band top, and states are counted down to −12 eV. A shell may have gaps between its marks, so its centre is a mean and needn't be a level. Weight in a distant band can pull a mark far out, and the centre too.", "The shares of the highest filled and the lowest empty state are means over any states that are degenerate with them. Those within 0.3 eV can differ, since a flatter band nearby can outweigh that state.", "The rest of the states lies in shells that aren't named, such as most elements' outer s, or in no orbital, as between the atoms. Most metals' empty p shells aren't projected on, so their neighbours' counts and shares take in part of that weight.", "The d shell of La is wide enough to take in part of the neighbours' states, so its weight in the filled states can be too high.", "The f shell of La is empty in the free atom, so its count is mixed in from other states, and its weight in the filled states depends much on the projection.", "r²SCAN puts the empty f levels of La too low, so their share of the lowest empty states can be too high.", "The remaining notes are on the crystal's structure and ground state.", "The gap in r²SCAN+rVV10 is typically 20 to 30% too narrow, by our tests."], "caution": "The crystal's structure or ground state is in some doubt; see the notes after the results.", "structure": {"cell": {"a": 3.947, "b": 13.314, "c": 13.571}, "sites": [["La", "4c", 0, 0.2003, 0.25], ["La", "8f", 0, 0.1456, 0.5394], ["N", "8f", 0, 0.2638, 0.0881], ["Cl", "4c", 0, 0.8606, 0.25], ["Cl", "8f", 0, 0.449, 0.6202]], "relaxed_in": "r²SCAN+rVV10", "starting_structure": "a calculated one from the Alexandria database"}, "values": {"filled_shells": {"La 5d": {"electrons_per_atom": 1.5, "centre_eV": -2.53, "lower_mark_eV": -8.0, "upper_mark_eV": -0.7}, "La 4f": {"electrons_per_atom": 0.3, "centre_eV": -1.29, "lower_mark_eV": -5.6, "upper_mark_eV": -0.3}, "N 2p": {"electrons_per_atom": 3.8, "centre_eV": -1.0, "lower_mark_eV": -1.8, "upper_mark_eV": -0.4}, "Cl 3p": {"electrons_per_atom": 5.4, "centre_eV": -4.1, "lower_mark_eV": -4.9, "upper_mark_eV": -3.2}}, "shares_within_0.3_eV_of_the_valence_band_top_percent": {"N 2p": 71, "La 4f": 11, "La 5d": 10, "Cl 3p": 2, "the rest": 6}, "shares_within_0.3_eV_of_the_conduction_band_bottom_percent": {"La 5d": 75, "Cl 3p": 8, "La 4f": 6, "N 2p": 3, "the rest": 8}, "shares_of_the_highest_filled_state_percent": {"N 2p": 73, "La 4f": 11, "La 5d": 7, "Cl 3p": 2, "the rest": 6}, "shares_of_the_lowest_empty_state_percent": {"La 5d": 76, "Cl 3p": 7, "La 4f": 6, "N 2p": 4, "the rest": 8}}, "ground_state": {"method": "r²SCAN+rVV10", "program": "our DFT code", "energy_above_hull_meV_per_atom": 39, "magnetic_order": "none"}, "notes_on_the_results": {"notes": ["The remaining notes are on the crystal's structure and ground state.", "The crystal's strongest bonds, judged by their lengths, formed layers before its relaxation, and now form a three-dimensional network."]}, "run_times": {"this_property": ["Our DFT code, r²SCAN+rVV10 single point with density of states (16 atoms, 147 k-points, 900-point k-mesh for the density of states): 72 s on 16 vCPUs (Intel Xeon)."]}}